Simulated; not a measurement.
{"formula": "TiV3Ga2C2", "space_group": "P3m1", "property": "phonon-limited electrical resistivity", "method": {"name": "Harmonic phonons and their coupling to the electrons by linear response in r²SCAN, without spin–orbit coupling, and then the Boltzmann equation, whose result our own script scales to the converged plasma energy", "program": "dft", "known_error": "In our tests it gave 0.35 to 1.6 times the measured resistivities of 37 compounds, and typically 0.85 times."}, "notes": ["The mesh of phonons stands for a supercell 12 Å wide. The electrons' smearing of 0.4 eV, with which the phonons were calculated, can hide a weak charge-density wave. For the sums over the Fermi surface, the phonons and their coupling were interpolated onto a much denser mesh.", "The resistivity that is given without an axis is the inverse of the conductivity's mean over directions, the mean free path is a mean too, and the plasma energy a root mean square.", "In our tests on 20 superconductors, λ in r²SCAN was typically 1.5 times the value inferred from experiment."], "caution": "Some of these results are doubtful; see the notes after them.", "structure": {"cell": {"a": 2.945, "c": 12.966}, "sites": [["Ti", "1a", 0, 0, 0], ["V", "1a", 0, 0, 0.3321], ["V", "1b", "1/3", "2/3", 0.4998], ["V", "1b", "1/3", "2/3", 0.8227], ["Ga", "1a", 0, 0, 0.6611], ["Ga", "1b", "1/3", "2/3", 0.1706], ["C", "1c", "2/3", "1/3", 0.4156], ["C", "1c", "2/3", "1/3", 0.9072]], "relaxed_in": "r²SCAN", "starting_structure": "a calculated one, made by putting other elements into a structure from the Materials Project or the Crystallography Open Database and relaxing it with the learned potential PET-OMat"}, "values": {"resistivity_300K_microohm_cm": 32, "resistivity_by_axis_300K_microohm_cm": {"a": 27, "c": 53}, "resistivity_rise_300K_percent_per_K": 0.43, "resistivity_77K_microohm_cm": 2.8, "resistivity_of_8nm_wire_along_best_of_three_axes_300K_microohm_cm": 41, "current_weighted_mean_free_path_300K_nm": 6.3, "drude_lifetime_300K_fs": 17, "electronic_thermal_conductivity_by_wiedemann_franz_300K_W_per_m_K": 23, "plasma_energy_eV": 3.0, "plasma_energy_by_axis_eV": {"a": 3.3, "c": 2.2}, "root_mean_square_fermi_speed_1e6_m_per_s": 0.31, "states_of_both_spins_at_fermi_level_per_eV_per_atom": 0.42, "electron_phonon_coupling_lambda": 0.25, "transport_electron_phonon_coupling": 0.28, "phonon_energy_below_which_half_of_the_transport_coupling_lies_meV": 32, "phonon_energy_below_which_half_of_the_resistivity_at_77K_lies_meV": 18}, "ground_state": {"method": "r²SCAN", "program": "dft", "energy_above_hull_meV_per_atom": 2, "magnetic_order": "none"}, "notes_on_the_results": {"notes": ["In μΩ cm, the resistivity is 1207 times the transport coupling, λ_tr, over the square of the plasma energy in eV, times 0.85 for how fully 300 K excites the phonons, and times 0.98 for the rest: the current favours the states that scatter least, and the bands change within kT of the Fermi level. The rise with temperature and the value at 77 K are by Ziman's formula, which at 77 K lay 10 to 80% above the full Boltzmann equation in our tests.", "The wire is a square one along a, the best of three directions at right angles, whose walls scatter every electron diffusely. Wires in other directions may differ: in our two tests on cubic metals, they gave up to 7% more in NiAl, and about twice as much in ReO₃.", "The mean free path isn't scaled to the converged plasma energy, and its convergence with the mesh for the Fermi surface wasn't checked. With an eighth of the points on the mesh for the Fermi surface, the resistivity comes out within 1%, and the wire's differs by under 1%. The full mesh's density of states is within 3% of the converged one. The phonons' own mesh wasn't refined. At q = (0, 0, 0.5) and q = (0.5, 0, 0.5) in the reciprocal axes of the cell that is given, where a distortion would double the primitive cell, the phonons are merely interpolated, so an instability there could be missed."]}, "run_times": {"this_property": ["r²SCAN single point, 2 runs (8 atoms): 6 s (128 k-points) and 30 s (972 k-points) on 4 vCPUs (Intel Xeon).", "r²SCAN relaxation (8 atoms, 441 k-points, 3 steps): 9 s on 4 vCPUs (Intel Xeon 6975P-C).", "r²SCAN DFPT electron–phonon coupling with its ground state, Boltzmann resistivity and Eliashberg equations (8 atoms, 432 k-points, 16-point q-mesh, 8,192-point fine k- and q-mesh): 21 min on 60 vCPUs (Intel Xeon).", "Together these used 21 vCPU-hours."]}}